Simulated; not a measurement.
{"formula": "Rb4LaCe3S8", "space_group": "R-3m", "property": "a calculation that gave no result", "of": {"calculation": "harmonic phonons", "settings": {"functional": "r2SCAN", "listed": true}}, "method": {"name": "harmonic phonons, for the crystal as relaxed in r²SCAN+rVV10", "program": "dft"}, "notes": ["The remaining notes are on the crystal's structure and ground state.", "r²SCAN leaves the 4f electron of trivalent Ce at the Fermi level, which can make an insulator a metal. A partly filled 4f shell has several states in r²SCAN, and a calculation can end in one that is up to 0.1 eV per atom above the lowest.", "r²SCAN+rVV10 can choose the wrong magnetic order, or give one to a crystal that really has none."], "caution": "Some of these results are doubtful; see the notes after them.", "structure": {"cell": {"a": 8.512, "c": 22.786}, "sites": [["Rb", "3a", 0, 0, 0], ["Rb", "9e", 0.5, 0, 0], ["La", "3b", 0, 0, 0.5], ["Ce", "9d", 0.5, 0, 0.5], ["S", "6c", 0, 0, 0.233], ["S", "18h", 0.1654, 0.8346, 0.1]], "relaxed_in": "r²SCAN+rVV10", "starting_structure": "a calculated one from the Alexandria database"}, "ground_state": {"method": "r²SCAN+rVV10", "program": "dft", "energy_above_hull_meV_per_atom": 0, "magnetic_order": "ferromagnetic", "kind_of_order_is_decided_in_this_method": false}, "notes_on_the_results": {"notes": ["The spectrum isn't settled, since shifts of the atoms by about 0.003 Å changed the energy or the moments by more than harmonic forces allow.", "The remaining notes are on the crystal's structure and ground state.", "The magnetic order is undecided, since the lowest states are too close to rank with confidence.", "Beside the open 4f shell of trivalent Ce, the gap in r²SCAN+rVV10 usually opens at the 4f levels, and one of this size was typically a third of HSE06's in our tests."]}, "run_times": {"this_calculation": ["r²SCAN+rVV10 single point, 19 runs (16 atoms, 128 k-points, spin-polarised): 2.8 to 34 min each on 16 vCPUs, summing to 5.5 h.", "r²SCAN+rVV10 single point, with its SCF unconverged (16 atoms, 128 k-points, spin-polarised): 19 min on 16 vCPUs (AMD EPYC).", "Together these used 93 vCPU-hours."]}}